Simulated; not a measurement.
{"formula": "C10H18N2O2", "space_group": "P-1", "property": "effective masses", "method": {"name": "r²SCAN+rVV10 without spin–orbit coupling or phonons, as the bare bands' conductivity masses, averaged over each edge's carriers at 300 K", "program": "The DFT code and BoltzTraP2 26.3.1"}, "notes": ["A carrier's mass is the harmonic mean over directions.", "The distance to the next band is the least at one k-point, among the states within 0.1 eV of the edge.", "A density-of-states mass gives the effective density of states at 300 K, and can lie under the conductivity mass where a band isn't parabolic.", "Values are capped at 50 mₑ. A heavier mass is only rough, and the interpolation's noise can make it far too light.", "Coordinates of k are in the reciprocal axes of the conventional cell.", "The remaining notes are on the crystal's structure and ground state.", "In a crystal of molecules, the gap in r²SCAN+rVV10 was typically 35 to 45% narrower than by G₀W₀ in our tests."], "caution": "Some of these results are doubtful; see the notes after them.", "values": {"electron_mass_mₑ": 12, "electron_masses_by_direction_mₑ": {"at 6° from [111]": 8.2, "at 21° from the normal to the bc plane": 10, "at 21° from [01−1]": 31}, "electron_density_of_states_mass_mₑ": 9.9, "effective_density_of_conduction_states_at_300_K_per_cm3": 7.8e+20, "conduction_bottom_at": "near k = (0.45, −0.18, 0.24)", "distance_to_the_next_conduction_band_eV": 0.01, "hole_mass_mₑ": 20, "hole_masses_by_direction_mₑ": {"at 19° from c": 7.6, "at 17° from b": "over 50", "at 2° from the normal to the bc plane": "over 50"}, "hole_density_of_states_mass_mₑ": 15, "effective_density_of_valence_states_at_300_K_per_cm3": 1.4e+21, "valence_top_at": "near k = (0.28, 0.01, 0.02)", "distance_to_the_next_valence_band_eV": 0.07}, "structure": {"cell": {"a": 7.019, "b": 7.182, "c": 11.379, "alpha": 88.26, "beta": 73.13, "gamma": 83.1}, "sites": [["C", "2i", 0.0608, 0.2704, 0.1873], ["C", "2i", 0.0575, 0.9405, 0.3387], ["C", "2i", 0.0651, 0.6163, 0.5977], ["C", "2i", 0.1147, 0.729, 0.6967], ["C", "2i", 0.1299, 0.9286, 0.648], ["C", "2i", 0.1328, 0.8674, 0.1144], ["C", "2i", 0.2122, 0.9452, 0.2123], ["C", "2i", 0.2513, 0.1505, 0.1843], ["C", "2i", 0.3098, 0.6345, 0.7163], ["C", "2i", 0.4053, 0.8274, 0.2174], ["H", "2i", 0.0095, 0.0551, 0.8889], ["H", "2i", 0.0189, 0.7986, 0.3604], ["H", "2i", 0.0464, 0.4732, 0.6299], ["H", "2i", 0.0703, 0.3216, 0.4238], ["H", "2i", 0.1087, 0.7206, 0.1327], ["H", "2i", 0.1271, 0.9802, 0.4077], ["H", "2i", 0.1495, 0.4672, 0.9442], ["H", "2i", 0.1898, 0.6111, 0.5136], ["H", "2i", 0.24, 0.8747, 0.0233], ["H", "2i", 0.2936, 0.4889, 0.7432], ["H", "2i", 0.3133, 0.1998, 0.2543], ["H", "2i", 0.3508, 0.7054, 0.7873], ["H", "2i", 0.3614, 0.1618, 0.0952], ["H", "2i", 0.3784, 0.6814, 0.2385], ["H", "2i", 0.4316, 0.6331, 0.6311], ["H", "2i", 0.4496, 0.138, 0.4825], ["H", "2i", 0.4633, 0.8796, 0.288], ["H", "2i", 0.4786, 0.1724, 0.8706], ["O", "2i", 0.2026, 0.3779, -0.0016], ["O", "2i", 0.307, 0.1451, 0.5324], ["N", "2i", 0.0345, 0.3758, 0.0996], ["N", "2i", 0.304, 0.9668, 0.5862]], "relaxed_in": "r²SCAN+rVV10", "starting_structure": "a measured one from the Crystallography Open Database"}, "ground_state": {"method": "r²SCAN+rVV10", "program": "dft", "energy_above_hull_meV_per_atom": 214, "magnetic_order": "none"}, "notes_on_the_results": {"notes": ["Holes, whose edge lies at a point near k = (0.28, 0.01, 0.02): 7.58 mₑ at 19° from c, 66 at 17° from b and 270 at 2° from the normal to the bc plane, with a harmonic mean of 19.9. Their density-of-states mass, with all bands and valleys, is 14.6 mₑ. At the edge's own wavevector, the next band lies 0.21 eV lower. Among the states within 0.1 eV of the edge, that vertical distance falls to about 0.07 eV.", "HSE06 puts the conduction bottom at zone-boundary point k = (0.5, 0, 0), so the electrons' masses may differ from these.", "HSE06 puts the valence top at zone-boundary point k = (0.5, 0, 0), so the holes' masses may differ from these."], "on_the_method": {"known_error": "We have no test on crystals of molecules or on bands as narrow as its electrons' and holes', whose masses depend strongly on the functional, and whose real carriers often hop as small polarons."}}, "run_times": {"this_property": ["r²SCAN+rVV10 single point with band energies, 5 runs (64 atoms, 24 k-points): from 13 s (bands at 2 k-points) to 47 s (bands at 320 k-points) on 16 vCPUs, summing to 2.7 min.", "BoltzTraP2, band interpolation and Boltzmann transport (64 atoms, 9 bands, 329 irreducible k-points): 5 s on 4 vCPUs (Intel Xeon).", "Together these used 44 vCPU-minutes."]}}